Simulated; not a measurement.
{"formula": "FeCo3", "space_group": "P4/mmm", "property": "surface energy and work function", "of": {"face": "(1 0 0)", "termination": "half a plane of Co, with FeCo at 1.24 Å beneath it as cut"}, "method": {"name": "r²SCAN on a slab", "program": "dft", "known_error": "In our r²SCAN tests on four faces of Fe and Ni, work functions were 0.25 to 1.0 eV too low, and Fe's mean surface energy matched measurement; other magnets' are untested."}, "notes": ["The slab was started in the crystal's magnetic order, and no other was tried at the face.", "The surface stress is rough: in our test on one face of a metal, it went from 0.8 to 1.9 N/m with the mesh and the thickness.", "The moments are sizes, for each element's outermost atoms, however deep those lie. Each is within a sphere whose radius is about 0.4 of its atom's shortest bond, so a change in that bond at the face changes the value by that alone.", "The cut leaves half of one plane on each side, and a face that ends in a whole plane can have very different values.", "The cut breaks 39.0 Co–Co (2.46 to 2.47 Å), 22.3 Fe–Co (2.58 Å) and 5.6 Fe–Fe (2.47 Å) bonds per nm², for the two new faces together.", "The slab is bare and stoichiometric. A learned potential (PET-OMat) chose its cut and starting positions, from which r²SCAN relaxed it. A reconstruction may have been missed, and no other thickness was tried.", "The remaining notes are on the crystal's structure and ground state.", "r²SCAN puts the magnetic metals Cr, Fe and Co too low in energy beside many of their compounds, so one that has been made can seem unstable, most of all where that element is among its competing phases.", "r²SCAN can give a metal moments that are too large, or that the real one lacks, and can choose the wrong order."], "caution": "The crystal's structure or ground state is in some doubt; see the notes after the results.", "values": {"surface_energy_J_per_m2": 2.71, "work_function_eV": 4.55, "tensile_surface_stress_averaged_over_directions_N_per_m": 0.7, "outer_atoms_move_out_from_slab_middle_A": {"Co": -0.25}, "moment_within_spheres_of_topmost_atoms_μB": {"Co": 2.0, "Fe": 3.02}, "their_moment_within_spheres_in_the_crystal_μB": {"Co": 1.94, "Fe": 2.9}}, "structure": {"cell": {"a": 2.473, "c": 7.252}, "sites": [["Fe", "1a", 0, 0, 0], ["Co", "1b", 0, 0, 0.5], ["Co", "2h", 0.5, 0.5, 0.261]], "relaxed_in": "r²SCAN", "starting_structure": "a calculated one from the Materials Project", "slab": {"atoms": 40, "thickness_A": 12.4, "surface_cell": {"a": 2.47, "b": 14.5, "gamma": 90.0}}}, "ground_state": {"method": "r²SCAN", "program": "dft", "energy_above_hull_meV_per_atom": 110, "magnetic_order": "ferromagnetic"}, "notes_on_the_results": {"notes": ["Another cut of this face gives 2.66 J/m², as the mean of its two sides.", "The remaining notes are on the crystal's structure and ground state.", "Another structure of this formula, one from the Materials Project in space group Pm-3m, lies 14 meV per atom below the crystal."]}, "run_times": {"this_property": ["The learned potential PET-OMat, first guess at the structure, which DFT may not use (4 atoms): 11 s on 4 vCPUs (Intel Xeon).", "The learned potential PET-OMat, screening and relaxations of candidate slabs, 3 runs (at most 96 atoms): from 16 s (1 face) to 1.7 min (14 faces) on 16 vCPUs (AMD EPYC), summing to 2.5 min.", "r²SCAN relaxation in a fixed cell, 5 runs (spin-polarised, cell with vacuum): from 19 s (8 atoms, 225 k-points, 6 steps) to 1.8 min (40 atoms, 45 k-points, 5 steps) on 16 vCPUs (AMD EPYC), summing to 5.0 min.", "r²SCAN single point, 4 runs (spin-polarised): from 34 s (8 atoms, 2,376 k-points) to 1.9 min (40 atoms, 88 k-points, cell with vacuum) on 16 vCPUs (AMD EPYC), summing to 5.7 min.", "r²SCAN single point, 5 runs (spin-polarised): from 32 s (4 atoms, 4,356 k-points) to 98 s (4 atoms, 4,928 k-points) on 4 vCPUs (AMD EPYC), summing to 5.2 min.", "Together these used 3.9 vCPU-hours.", "These runs were for 5 cuts of its faces together."]}}